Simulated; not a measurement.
{"formula": "K3GdF6", "space_group": "P2_1/c", "property": "the electronic and static permittivities, Born charges and optical vibrations at Γ", "method": {"name": "the dielectric response, starting from the crystal as relaxed in r²SCAN+D3", "program": "our DFT code", "run_in": "r²SCAN+D3, with HSE06's ε∞", "as_run": ["Our DFT code calculated the vibrations at Γ and the Born charges in r²SCAN+D3, from the forces and the Berry phases with atoms moved, for the relaxed crystal, in its magnetic order. Perturbation theory here doesn't take that functional with spin, so the electronic permittivity is HSE06's, on the same structure. In our tests HSE06's electronic permittivity was 5% below the measured one in MnO, and 7 to 25% below PBEsol+U's in four oxides."], "by_quantity": ["birefringence: HSE06, on the structure from r²SCAN+D3, of the electrons alone, at long wavelengths; in size", "electronic permittivity: HSE06, on the structure from r²SCAN+D3", "refractive index: HSE06, on the structure from r²SCAN+D3, of the electrons alone, at long wavelengths"], "in_general": "Perturbation theory gives the electronic permittivity and, except in most magnets, the Born charges. Where it can't take the ground state's functional, another stands in. Harmonic vibrations give the ions' part. Against measurements, r²SCAN's electronic permittivity was typically 5% off (HSE06's 2%), at worst 31% high or 66% low, and the top frequency 3%. Across 120 crystals, r²SCAN's static permittivity was typically 4% off below 20, and 21% above. Our DFT code gives the electrons' response and force constants. A repeat uses VASP. Our own scripts take slopes where runs give only forces or Berry phases, impose symmetry and sum rules, find the modes, and apply Gonze and Lee's formulas."}, "notes": ["Our DFT code calculated the vibrations at Γ and the Born charges in r²SCAN+D3, from the forces and the Berry phases with atoms moved, for the relaxed crystal, in its magnetic order. Perturbation theory here doesn't take that functional with spin, so the electronic permittivity is HSE06's, on the same structure. In our tests HSE06's electronic permittivity was 5% below the measured one in MnO, and 7 to 25% below PBEsol+U's in four oxides."], "structure": {"cell": {"a": 6.299, "b": 6.589, "c": 10.754, "beta": 123.88}, "sites": [["K", "2a", 0, 0, 0], ["K", "4e", 0.2198, 0.0582, 0.742], ["Gd", "2d", 0.5, 0, 0.5], ["F", "4e", 0.163, 0.1796, 0.4468], ["F", "4e", 0.2465, 0.7289, 0.4199], ["F", "4e", 0.3995, 0.0677, 0.2712]], "relaxed_in": "r²SCAN+D3", "starting_structure": "a calculated one from the Materials Project"}, "values": {"electronic_permittivity": "1.93 (in HSE06, on the structure from r²SCAN+D3)", "static_permittivity": 10.6, "refractive_index": "1.389 (in HSE06, on the structure from r²SCAN+D3)", "birefringence": "0.009 (in HSE06, on the structure from r²SCAN+D3)", "lowest_optical_vibration_at_Γ_in_cm⁻¹": "27 (in r²SCAN+D3)", "highest_vibration_at_Γ_without_the_longitudinal_shift_in_cm⁻¹": "464 (in r²SCAN+D3)", "highest_vibration_at_Γ_with_the_longitudinal_shift_in_cm⁻¹": 464}, "notes_on_the_results": {"notes": ["Electronic permittivity ε∞, with the ions held: 1.93 along b, and from 1.92 to 1.94 in the plane of a and c, with a mean of 1.93. Well below the gap and above the vibrations, the mean gives a refractive index of 1.389, and the birefringence is 0.009.", "Born charges in e, as means over directions: K1 +1.20, K2 +1.15, Gd +3.44, F1 −1.16 (principal values −1.70, −0.91 and −0.88), F2 −1.16 (principal values −1.74, −0.90 and −0.84), F3 −1.15 (principal values −1.67, −0.97 and −0.82).", "Static permittivity, with the ions free and the cell held: 8.09 along b, and from 6.19 to 17.4 in the plane of a and c, with a mean of 10.6. Of the 8.64 that the ions add to the mean, 3.57 comes from the vibration at 39 cm⁻¹ (kinetic energy 52% F, 31% Gd and 17% K), 0.78 from that at 69 cm⁻¹ (35% F, 35% Gd and 30% K) and 0.75 from that at 27 cm⁻¹ (47% F, 38% Gd and 15% K). The polar vibrations' mean frequency, weighted by what each adds and taken over inverse squares, is 48 cm⁻¹.", "Optical vibrations at Γ, without the longitudinal shift, run from 27 to 464 cm⁻¹, and number 57. The lowest one's kinetic energy is 47% F, 38% Gd and 15% K, and the highest one's 100% F. With the field that a long polar wave brings, the polar vibrations reach 446 cm⁻¹ at most, so the highest frequency is still the 464 of one that isn't polar.", "For comparison, the crystal was relaxed again and calculated wholly in PBEsol, without dispersion forces. Its volume there is 1.4% larger. That gives a mean electronic permittivity of 2.07 and no firm static one, with the lowest vibration at 18 cm⁻¹."]}, "run_times": {"this_calculation": ["Our DFT code, r²SCAN+D3 finite-difference Γ-point phonons with their ground state (20 atoms, 24 k-points, spin-polarised): 17 min on 16 vCPUs (Intel Xeon).", "Our DFT code, r²SCAN+D3 single point with Berry-phase polarisation, 31 runs (20 atoms, 48 k-points, spin-polarised): 64 s to 2.1 min each on 16 vCPUs, summing to 44 min.", "Our DFT code, HSE06 single point (20 atoms, 8 k-points, spin-polarised): 22 s on 16 vCPUs (AMD EPYC).", "Our DFT code, HSE06 DFPT permittivity and Born charges with their ground state (20 atoms, 8 k-points, spin-polarised): 4.2 min on 32 vCPUs (AMD EPYC).", "Our DFT code, PBEsol single point (20 atoms, 24 k-points, spin-polarised): 33 s on 4 vCPUs (Intel Xeon).", "Our DFT code, PBEsol single point (20 atoms, 96 k-points, spin-polarised): 10 s on 16 vCPUs (AMD EPYC).", "Our DFT code, PBEsol relaxation (20 atoms, 24 k-points, spin-polarised, 5 steps): 13 s on 16 vCPUs (AMD EPYC).", "Our DFT code, PBEsol single point with band energies, 2 runs (20 atoms, 96 k-points, spin-polarised): 14 s (bands at 39 k-points) and 16 s (bands at 86 k-points) on 16 vCPUs (AMD EPYC).", "Our DFT code, PBEsol DFPT Γ-point phonons, permittivity and Born charges with their ground state (20 atoms, 24 k-points, spin-polarised): 5.5 min on 16 vCPUs (AMD EPYC).", "Together these used 20 vCPU-hours."]}}